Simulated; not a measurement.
{"material": "amorphous Sm₀.₉Ti₀.₁O₁.₃₃N₀.₁₅ on 4H-SiC", "family": "amorphous insulators on GaN and silicon carbide", "design": {"channel": "4H-SiC", "host": "Sm", "guest": "Ti", "share": 0.1, "nitrogen": 0.1}, "what": "one periodic stack of partly crystallised Sm₀.₉Ti₀.₁O₁.₃₃N₀.₁₅ and 4H-SiC(0001), with two interfaces", "formula": "Sm33Ti4C120H24N7O59Si120", "method": "Quenched from the melt with the learned potential PET-MAD, and partly relaxed in r²SCAN (our DFT code) with the channel's inner planes held. The barriers use this stack's line-up, HSE06 edges for the channel, and dielectric-dependent PBE0 edges for the vibrating glass. The channel is two mirrored halves, whose backs are capped with hydrogen and face each other across a gap.", "check_against_measurements": {"summary": "Barriers for holes were compared with 18 photoemission values from three groups, mostly of simple oxides on GaN. A change of insulator within one group's values was 0.63 eV off, against 1.03 eV for predicting no change, but among the metal oxides alone it was hardly better than predicting no change. Barriers for electrons failed the same check (1.6 eV off, no better than no change), and oxynitrides, the interface's own dipole and the other properties are unchecked.", "properties": {"barrier for holes": {"bar": "missed, with an error in a change of 0.63 eV, where 0.5 was allowed and predicting no change gives 1.03", "least_change_taken_as_resolved": "0.65 eV"}}, "failed": {"barrier for electrons": "an error in a change of 1.63 eV, against a bar of 0.50 and 1.60 for predicting no change"}}, "known_limit": "Against 12 measured cases on GaN and SiC, ten of this method's conduction edges were within about 0.8 eV, as often high as low. MgO's was about 3 eV too low, and that of an oxide of Al and Ti 1.5 eV too high. So a change in the barrier for electrons between insulators was no better than predicting none. Where our DFT code holds a lanthanide's 4f shell in the core, it uses pslibrary's PAW files with an added f projector. That projector was set by agreement with VASP, so a repeat in VASP isn't wholly independent.", "caveats": ["The learned potential treated Sm as Y. DFT has Sm with its 4f shell in the core, so the edges leave out any 4f levels.", "By our own rule, a cell is partly crystallised if its cations' strongest Bragg peak is over half a perfect crystal's. Glassy ones have 0.15 to 0.4 of it, and some lie between.", "The hybrid's gaps of these glasses can miss those of real films by about 2 eV either way. Silica's is 9.9 eV against a measured 8.9 (Afanas'ev and Stesmans, 2000), and MgO's barriers on GaN are 2.3 eV for holes and 0.1 for electrons, against a measured 1.2 and 2.8 (Supardan and colleagues, 2019)."], "caution": "Some of these results are doubtful; see the notes after them.", "quench_ps": 13.8, "partly_crystallised": true, "strongest_bragg_peak_of_the_cations": 0.7, "barriers_ev": {"electrons": -0.287, "holes": 1.138}, "r2scan_gap_at_one_k_point_ev": 1.628, "largest_force_left_ev_angstrom": 0.788, "structure_from_learned_potential": {"lattice_angstrom": [[9.228, 5.328, 0.0], [-9.228, 5.328, 0.0], [0.0, 0.0, 45.129]], "sites_fractional": [["Si", 0.0068, 0.5027, 0.6068], ["Si", 0.172, 0.8322, 0.6058], ["Si", 0.0001, 0.0028, 0.6082], ["Si", 0.1714, 0.3353, 0.6076], ["Si", 0.3427, 0.6667, 0.61], ["Si", 0.3278, 0.1629, 0.6071], ["Si", 0.5064, 0.5005, 0.6091], ["Si", 0.6704, 0.8338, 0.6078], ["Si", 0.4985, 0.0029, 0.6069], ["Si", 0.669, 0.3348, 0.6067], ["Si", 0.8367, 0.6661, 0.6098], ["Si", 0.837, 0.1683, 0.608], ["C", 0.1736, 0.6665, 0.5932], ["C", 0.3339, 0.0011, 0.5923], ["C", 0.1652, 0.167, 0.5932], ["C", 0.339, 0.4998, 0.5942], ["C", 0.5039, 0.8366, 0.5944], ["C", 0.4995, 0.3313, 0.5942], ["C", 0.6708, 0.6669, 0.5945], ["C", 0.8348, 0.0012, 0.5937], ["C", 0.6695, 0.1678, 0.5937], ["C", 0.8372, 0.5018, 0.5939], ["C", 0.0018, 0.8342, 0.5949], ["C", 0.0032, 0.3339, 0.5939], ["Si", 0.1682, 0.6664, 0.5516], ["Si", 0.3335, 0.0002, 0.551], ["Si", 0.1662, 0.1667, 0.5515], ["Si", 0.3345, 0.5001, 0.5521], ["Si", 0.5003, 0.8336, 0.5521], ["Si", 0.4995, 0.3332, 0.5519], ["Si", 0.6672, 0.6665, 0.5521], ["Si", 0.8334, 0.0002, 0.5517], ["Si", 0.6673, 0.1667, 0.5516], ["Si", 0.834, 0.5009, 0.5518], ["Si", 0.9996, 0.8332, 0.5521], ["Si", 0.0006, 0.3333, 0.5517], ["C", 0.1667, 0.5, 0.5376], ["C", 0.3333, 0.8333, 0.5376], ["C", 0.1667, 1.0, 0.5376], ["C", 0.3333, 0.3333, 0.5376], ["C", 0.5, 0.6667, 0.5376], ["C", 0.5, 0.1667, 0.5376], ["C", 0.6667, 0.5, 0.5376], ["C", 0.8333, 0.8333, 0.5376], ["C", 0.6667, 1.0, 0.5376], ["C", 0.8333, 0.3333, 0.5376], ["C", 0.0, 0.6667, 0.5376], ["C", 0.0, 0.1667, 0.5376], ["Si", 0.1667, 0.5, 0.4957], ["Si", 0.3333, 0.8333, 0.4957], ["Si", 0.1667, 1.0, 0.4957], ["Si", 0.3333, 0.3333, 0.4957], ["Si", 0.5, 0.6667, 0.4957], ["Si", 0.5, 0.1667, 0.4957], ["Si", 0.6667, 0.5, 0.4957], ["Si", 0.8333, 0.8333, 0.4957], ["Si", 0.6667, 1.0, 0.4957], ["Si", 0.8333, 0.3333, 0.4957], ["Si", 0.0, 0.6667, 0.4957], ["Si", 0.0, 0.1667, 0.4957], ["C", 0.1667, 0.6667, 0.4817], ["C", 0.3333, 0.0, 0.4817], ["C", 0.1667, 0.1667, 0.4817], ["C", 0.3333, 0.5, 0.4817], ["C", 0.5, 0.8333, 0.4817], ["C", 0.5, 0.3333, 0.4817], ["C", 0.6667, 0.6667, 0.4817], ["C", 0.8333, 0.0, 0.4817], ["C", 0.6667, 0.1667, 0.4817], ["C", 0.8333, 0.5, 0.4817], ["C", 0.0, 0.8333, 0.4817], ["C", 0.0, 0.3333, 0.4817], ["Si", 0.1667, 0.6667, 0.4399], ["Si", 0.3333, 0.0, 0.4399], ["Si", 0.1667, 0.1667, 0.4399], ["Si", 0.3333, 0.5, 0.4399], ["Si", 0.5, 0.8333, 0.4399], ["Si", 0.5, 0.3333, 0.4399], ["Si", 0.6667, 0.6667, 0.4399], ["Si", 0.8333, 0.0, 0.4399], ["Si", 0.6667, 0.1667, 0.4399], ["Si", 0.8333, 0.5, 0.4399], ["Si", 0.0, 0.8333, 0.4399], ["Si", 0.0, 0.3333, 0.4399], ["C", 1.0, 0.5, 0.426], ["C", 0.1667, 0.8333, 0.426], ["C", 0.0, 0.0, 0.426], ["C", 0.1667, 0.3333, 0.426], ["C", 0.3333, 0.6667, 0.426], ["C", 0.3333, 0.1667, 0.426], ["C", 0.5, 0.5, 0.426], ["C", 0.6667, 0.8333, 0.426], ["C", 0.5, 1.0, 0.426], ["C", 0.6667, 0.3333, 0.426], ["C", 0.8333, 0.6667, 0.426], ["C", 0.8333, 0.1667, 0.426], ["Si", 1.0, 0.5, 0.3841], ["Si", 0.1667, 0.8333, 0.3841], ["Si", 0.0, 0.0, 0.3841], ["Si", 0.1667, 0.3333, 0.3841], ["Si", 0.3333, 0.6667, 0.3841], ["Si", 0.3333, 0.1667, 0.3841], ["Si", 0.5, 0.5, 0.3841], ["Si", 0.6667, 0.8333, 0.3841], ["Si", 0.5, 1.0, 0.3841], ["Si", 0.6667, 0.3333, 0.3841], ["Si", 0.8333, 0.6667, 0.3841], ["Si", 0.8333, 0.1667, 0.3841], ["C", 0.1667, 0.6667, 0.3701], ["C", 0.3333, 0.0, 0.3701], ["C", 0.1667, 0.1667, 0.3701], ["C", 0.3333, 0.5, 0.3701], ["C", 0.5, 0.8333, 0.3701], ["C", 0.5, 0.3333, 0.3701], ["C", 0.6667, 0.6667, 0.3701], ["C", 0.8333, 0.0, 0.3701], ["C", 0.6667, 0.1667, 0.3701], ["C", 0.8333, 0.5, 0.3701], ["C", 0.0, 0.8333, 0.3701], ["C", 0.0, 0.3333, 0.3701], ["H", 0.1667, 0.6667, 0.3464], ["H", 0.3333, 0.0, 0.3464], ["H", 0.1667, 0.1667, 0.3464], ["H", 0.3333, 0.5, 0.3464], ["H", 0.5, 0.8333, 0.3464], ["H", 0.5, 0.3333, 0.3464], ["H", 0.6667, 0.6667, 0.3464], ["H", 0.8333, 0.0, 0.3464], ["H", 0.6667, 0.1667, 0.3464], ["H", 0.8333, 0.5, 0.3464], ["H", 0.0, 0.8333, 0.3464], ["H", 0.0, 0.3333, 0.3464], ["Si", 0.9987, 0.5015, 0.0036], ["Si", 0.163, 0.8338, 0.9989], ["Si", 0.9987, 0.0047, 0.9975], ["Si", 0.1682, 0.3399, 0.9986], ["Si", 0.3293, 0.6705, 0.0001], ["Si", 0.3354, 0.1712, 0.9964], ["Si", 0.5009, 0.5012, 0.0002], ["Si", 0.6568, 0.829, 0.0017], ["Si", 0.5003, 0.0021, 0.9984], ["Si", 0.6669, 0.3343, 0.9986], ["Si", 0.8304, 0.6701, 0.9988], ["Si", 0.8287, 0.168, 0.9987], ["C", 0.1638, 0.6691, 0.0148], ["C", 0.3314, 0.0012, 0.0124], ["C", 0.1661, 0.1697, 0.0124], ["C", 0.334, 0.504, 0.0138], ["C", 0.4951, 0.8354, 0.0149], ["C", 0.5011, 0.3345, 0.0134], ["C", 0.6658, 0.6671, 0.0147], ["C", 0.83, 0.0008, 0.0127], ["C", 0.6657, 0.169, 0.0137], ["C", 0.8311, 0.5025, 0.0136], ["C", 0.9979, 0.8371, 0.0127], ["C", 0.9976, 0.333, 0.0135], ["Si", 0.1664, 0.6674, 0.0563], ["Si", 0.333, 0.0005, 0.0546], ["Si", 0.1669, 0.1669, 0.0546], ["Si", 0.3337, 0.5005, 0.0554], ["Si", 0.4989, 0.8339, 0.056], ["Si", 0.4999, 0.3329, 0.0551], ["Si", 0.6667, 0.6665, 0.056], ["Si", 0.8332, 0.0005, 0.0551], ["Si", 0.6662, 0.1669, 0.0553], ["Si", 0.8327, 0.5003, 0.0558], ["Si", 0.9999, 0.8347, 0.055], ["Si", 0.9995, 0.3328, 0.0557], ["C", 0.1667, 0.5, 0.0696], ["C", 0.3333, 0.8333, 0.0696], ["C", 0.1667, 1.0, 0.0696], ["C", 0.3333, 0.3333, 0.0696], ["C", 0.5, 0.6667, 0.0696], ["C", 0.5, 0.1667, 0.0696], ["C", 0.6667, 0.5, 0.0696], ["C", 0.8333, 0.8333, 0.0696], ["C", 0.6667, 1.0, 0.0696], ["C", 0.8333, 0.3333, 0.0696], ["C", 0.0, 0.6667, 0.0696], ["C", 0.0, 0.1667, 0.0696], ["Si", 0.1667, 0.5, 0.1116], ["Si", 0.3333, 0.8333, 0.1116], ["Si", 0.1667, 1.0, 0.1116], ["Si", 0.3333, 0.3333, 0.1116], ["Si", 0.5, 0.6667, 0.1116], ["Si", 0.5, 0.1667, 0.1116], ["Si", 0.6667, 0.5, 0.1116], ["Si", 0.8333, 0.8333, 0.1116], ["Si", 0.6667, 1.0, 0.1116], ["Si", 0.8333, 0.3333, 0.1116], ["Si", 0.0, 0.6667, 0.1116], ["Si", 0.0, 0.1667, 0.1116], ["C", 0.1667, 0.6667, 0.1256], ["C", 0.3333, 0.0, 0.1256], ["C", 0.1667, 0.1667, 0.1256], ["C", 0.3333, 0.5, 0.1256], ["C", 0.5, 0.8333, 0.1256], ["C", 0.5, 0.3333, 0.1256], ["C", 0.6667, 0.6667, 0.1256], ["C", 0.8333, 0.0, 0.1256], ["C", 0.6667, 0.1667, 0.1256], ["C", 0.8333, 0.5, 0.1256], ["C", 0.0, 0.8333, 0.1256], ["C", 0.0, 0.3333, 0.1256], ["Si", 0.1667, 0.6667, 0.1674], ["Si", 0.3333, 0.0, 0.1674], ["Si", 0.1667, 0.1667, 0.1674], ["Si", 0.3333, 0.5, 0.1674], ["Si", 0.5, 0.8333, 0.1674], ["Si", 0.5, 0.3333, 0.1674], ["Si", 0.6667, 0.6667, 0.1674], ["Si", 0.8333, 0.0, 0.1674], ["Si", 0.6667, 0.1667, 0.1674], ["Si", 0.8333, 0.5, 0.1674], ["Si", 0.0, 0.8333, 0.1674], ["Si", 0.0, 0.3333, 0.1674], ["C", 1.0, 0.5, 0.1812], ["C", 0.1667, 0.8333, 0.1812], ["C", 0.0, 0.0, 0.1812], ["C", 0.1667, 0.3333, 0.1812], ["C", 0.3333, 0.6667, 0.1812], ["C", 0.3333, 0.1667, 0.1812], ["C", 0.5, 0.5, 0.1812], ["C", 0.6667, 0.8333, 0.1812], ["C", 0.5, 1.0, 0.1812], ["C", 0.6667, 0.3333, 0.1812], ["C", 0.8333, 0.6667, 0.1812], ["C", 0.8333, 0.1667, 0.1812], ["Si", 1.0, 0.5, 0.2232], ["Si", 0.1667, 0.8333, 0.2232], ["Si", 0.0, 0.0, 0.2232], ["Si", 0.1667, 0.3333, 0.2232], ["Si", 0.3333, 0.6667, 0.2232], ["Si", 0.3333, 0.1667, 0.2232], ["Si", 0.5, 0.5, 0.2232], ["Si", 0.6667, 0.8333, 0.2232], ["Si", 0.5, 1.0, 0.2232], ["Si", 0.6667, 0.3333, 0.2232], ["Si", 0.8333, 0.6667, 0.2232], ["Si", 0.8333, 0.1667, 0.2232], ["C", 0.1667, 0.6667, 0.2371], ["C", 0.3333, 0.0, 0.2371], ["C", 0.1667, 0.1667, 0.2371], ["C", 0.3333, 0.5, 0.2371], ["C", 0.5, 0.8333, 0.2371], ["C", 0.5, 0.3333, 0.2371], ["C", 0.6667, 0.6667, 0.2371], ["C", 0.8333, 0.0, 0.2371], ["C", 0.6667, 0.1667, 0.2371], ["C", 0.8333, 0.5, 0.2371], ["C", 0.0, 0.8333, 0.2371], ["C", 0.0, 0.3333, 0.2371], ["H", 0.1667, 0.6667, 0.2609], ["H", 0.3333, 0.0, 0.2609], ["H", 0.1667, 0.1667, 0.2609], ["H", 0.3333, 0.5, 0.2609], ["H", 0.5, 0.8333, 0.2609], ["H", 0.5, 0.3333, 0.2609], ["H", 0.6667, 0.6667, 0.2609], ["H", 0.8333, 0.0, 0.2609], ["H", 0.6667, 0.1667, 0.2609], ["H", 0.8333, 0.5, 0.2609], ["H", 0.0, 0.8333, 0.2609], ["H", 0.0, 0.3333, 0.2609], ["Sm", 0.7887, 0.2841, 0.7373], ["O", 0.8594, 0.9616, 0.7892], ["O", 0.3068, 0.1449, 0.6432], ["O", 0.1842, 0.8316, 0.6419], ["Ti", 0.8011, 0.4659, 0.8722], ["N", 0.7337, 0.3009, 0.8491], ["O", 0.5218, 0.5019, 0.6458], ["Sm", 0.9715, 0.6735, 0.7404], ["O", 0.0935, 0.4475, 0.8569], ["O", 0.841, 0.167, 0.645], ["O", 0.7494, 0.5598, 0.7895], ["O", 0.5461, 0.1791, 0.911], ["Sm", 0.6283, 0.7003, 0.8677], ["O", 0.2205, 0.3119, 0.7113], ["Sm", 0.907, 0.2403, 0.8721], ["O", 0.756, 0.4617, 0.7202], ["Sm", 0.6616, 0.0388, 0.8037], ["O", 0.0425, 0.7416, 0.8977], ["O", 0.6313, 0.8092, 0.9663], ["O", 0.0258, 0.7116, 0.6948], ["Sm", 0.4434, 0.6285, 0.9362], ["O", 0.1525, 0.8165, 0.9628], ["O", 0.9414, 0.1914, 0.7534], ["Sm", 0.1741, 0.6894, 0.8651], ["O", 0.6363, 0.7689, 0.9099], ["O", 0.8486, 0.8271, 0.8518], ["Sm", 0.5413, 0.0391, 0.8717], ["N", 0.8602, 0.4019, 0.9079], ["O", 0.7037, 0.2437, 0.7816], ["Sm", 0.268, 0.3849, 0.8655], ["O", 0.8205, 0.1655, 0.9622], ["Sm", 0.1383, 0.4307, 0.7397], ["O", 0.5864, 0.8789, 0.8388], ["Sm", 0.9104, 0.7651, 0.8131], ["O", 0.4326, 0.5617, 0.7699], ["O", 0.6662, 0.1894, 0.6956], ["Sm", 0.8415, 0.4489, 0.6749], ["O", 0.9884, 0.4927, 0.7611], ["Sm", 0.412, 0.6773, 0.813], ["O", 0.9774, 0.3682, 0.7016], ["Sm", 0.4802, 0.7418, 0.7359], ["O", 0.3534, 0.8636, 0.8909], ["Sm", 0.3554, 0.4877, 0.675], ["Ti", 0.3274, 0.3625, 0.7895], ["Sm", 0.8552, 0.9475, 0.7392], ["O", 0.3878, 0.6171, 0.8603], ["O", 0.1357, 0.8901, 0.8345], ["Sm", 0.189, 0.6712, 0.6716], ["O", 0.3169, 0.6757, 0.9646], ["O", 0.2164, 0.6879, 0.8149], ["Sm", 0.7127, 0.7151, 0.6803], ["O", 0.9369, 0.5932, 0.8417], ["O", 0.5293, 0.5801, 0.7085], ["Sm", 0.9836, 0.4492, 0.8114], ["O", 0.167, 0.3535, 0.9633], ["O", 0.8017, 0.7294, 0.7335], ["O", 0.0639, 0.1718, 0.885], ["O", 0.6815, 0.8385, 0.6444], ["Sm", 0.0652, 0.9427, 0.8754], ["Sm", 0.0214, 0.2005, 0.6777], ["Sm", 0.3328, 0.9798, 0.9328], ["O", 0.4767, 0.0737, 0.8219], ["O", 0.3586, 0.4137, 0.9102], ["O", 0.4376, 0.2981, 0.7655], ["O", 0.1553, 0.3886, 0.7908], ["O", 0.477, 0.8601, 0.7778], ["O", 0.4921, 0.0185, 0.6435], ["Sm", 0.6511, 0.0002, 0.6702], ["O", 0.5093, 0.5057, 0.9641], ["Sm", 0.6153, 0.5149, 0.7482], ["Sm", 0.5926, 0.3178, 0.8122], ["N", 0.4081, 0.3949, 0.8248], ["O", 0.1745, 0.3325, 0.6445], ["Sm", 0.1175, 0.9389, 0.673], ["N", 0.344, 0.1804, 0.9591], ["Ti", 0.7268, 0.2236, 0.9291], ["O", 0.1675, 0.1553, 0.785], ["O", 0.3113, 0.0512, 0.7026], ["Sm", 0.5281, 0.3628, 0.9291], ["Sm", 0.7815, 0.9599, 0.9361], ["O", 0.9077, 0.2007, 0.8206], ["O", 0.836, 0.6594, 0.6467], ["Sm", 0.4847, 0.1866, 0.6721], ["Sm", 0.2805, 0.9073, 0.7988], ["O", 0.6827, 0.3417, 0.9623], ["O", 0.0142, 0.5073, 0.6432], ["N", 0.7361, 0.0911, 0.9034], ["O", 0.6565, 0.5058, 0.8827], ["O", 0.9905, 0.0126, 0.9608], ["O", 0.2415, 0.0751, 0.9031], ["O", 0.2774, 0.6268, 0.7133], ["O", 0.1201, 0.8787, 0.7643], ["Sm", 0.1742, 0.1997, 0.9328], ["Sm", 0.9702, 0.6196, 0.9381], ["O", 0.5115, 0.0083, 0.9628], ["O", 0.0298, 0.0273, 0.7076], ["O", 0.8302, 0.6653, 0.9629], ["O", 0.6693, 0.337, 0.6431], ["Ti", 0.9989, 0.1614, 0.7905], ["Sm", 0.2314, 0.1247, 0.7374], ["N", 0.3561, 0.662, 0.6473], ["O", 0.9988, 0.0125, 0.6449], ["N", 0.6754, 0.8955, 0.7099]]}, "structure_after_r2scan": {"lattice_angstrom": [[9.228, 5.328, 0.0], [-9.228, 5.328, 0.0], [0.0, 0.0, 45.129]], "sites_fractional": [["Si", 0.0054, 0.4988, 0.6055], ["Si", 0.1689, 0.8273, 0.6047], ["Si", 0.9981, 0.9988, 0.6074], ["Si", 0.1704, 0.3344, 0.6071], ["Si", 0.3421, 0.6686, 0.6093], ["Si", 0.3254, 0.1592, 0.605], ["Si", 0.503, 0.4915, 0.6078], ["Si", 0.6694, 0.8315, 0.6091], ["Si", 0.4965, 0.0047, 0.6067], ["Si", 0.6701, 0.3325, 0.6043], ["Si", 0.8343, 0.6619, 0.6085], ["Si", 0.8341, 0.1649, 0.6074], ["C", 0.1719, 0.6633, 0.5923], ["C", 0.3306, 0.997, 0.5915], ["C", 0.1632, 0.1653, 0.5927], ["C", 0.3386, 0.4995, 0.5941], ["C", 0.5047, 0.8377, 0.5948], ["C", 0.4983, 0.3264, 0.5925], ["C", 0.6675, 0.6636, 0.5948], ["C", 0.8326, 0.9976, 0.5937], ["C", 0.6687, 0.165, 0.5927], ["C", 0.8377, 0.5006, 0.5926], ["C", 1.0, 0.8312, 0.5942], ["C", 0.0013, 0.3303, 0.5933], ["Si", 0.1681, 0.6659, 0.5511], ["Si", 0.3331, 0.9994, 0.5506], ["Si", 0.1656, 0.1665, 0.5512], ["Si", 0.3344, 0.5002, 0.552], ["Si", 0.501, 0.8342, 0.5523], ["Si", 0.4991, 0.3321, 0.5511], ["Si", 0.6666, 0.6663, 0.5522], ["Si", 0.8328, 0.9994, 0.5518], ["Si", 0.6671, 0.1658, 0.5512], ["Si", 0.8345, 0.5008, 0.5511], ["Si", 0.9994, 0.8328, 0.5518], ["Si", 0.0001, 0.3324, 0.5514], ["C", 0.1667, 0.5, 0.5376], ["C", 0.3333, 0.8333, 0.5376], ["C", 0.1667, 1.0, 0.5376], ["C", 0.3333, 0.3333, 0.5376], ["C", 0.5, 0.6667, 0.5376], ["C", 0.5, 0.1667, 0.5376], ["C", 0.6667, 0.5, 0.5376], ["C", 0.8333, 0.8333, 0.5376], ["C", 0.6667, 1.0, 0.5376], ["C", 0.8333, 0.3333, 0.5376], ["C", 0.0, 0.6667, 0.5376], ["C", 0.0, 0.1667, 0.5376], ["Si", 0.1667, 0.5, 0.4957], ["Si", 0.3333, 0.8333, 0.4957], ["Si", 0.1667, 1.0, 0.4957], ["Si", 0.3333, 0.3333, 0.4957], ["Si", 0.5, 0.6667, 0.4957], ["Si", 0.5, 0.1667, 0.4957], ["Si", 0.6667, 0.5, 0.4957], ["Si", 0.8333, 0.8333, 0.4957], ["Si", 0.6667, 1.0, 0.4957], ["Si", 0.8333, 0.3333, 0.4957], ["Si", 0.0, 0.6667, 0.4957], ["Si", 0.0, 0.1667, 0.4957], ["C", 0.1667, 0.6667, 0.4817], ["C", 0.3333, 0.0, 0.4817], ["C", 0.1667, 0.1667, 0.4817], ["C", 0.3333, 0.5, 0.4817], ["C", 0.5, 0.8333, 0.4817], ["C", 0.5, 0.3333, 0.4817], ["C", 0.6667, 0.6667, 0.4817], ["C", 0.8333, 0.0, 0.4817], ["C", 0.6667, 0.1667, 0.4817], ["C", 0.8333, 0.5, 0.4817], ["C", 0.0, 0.8333, 0.4817], ["C", 0.0, 0.3333, 0.4817], ["Si", 0.1667, 0.6667, 0.4399], ["Si", 0.3333, 0.0, 0.4399], ["Si", 0.1667, 0.1667, 0.4399], ["Si", 0.3333, 0.5, 0.4399], ["Si", 0.5, 0.8333, 0.4399], ["Si", 0.5, 0.3333, 0.4399], ["Si", 0.6667, 0.6667, 0.4399], ["Si", 0.8333, 0.0, 0.4399], ["Si", 0.6667, 0.1667, 0.4399], ["Si", 0.8333, 0.5, 0.4399], ["Si", 0.0, 0.8333, 0.4399], ["Si", 0.0, 0.3333, 0.4399], ["C", 1.0, 0.5, 0.426], ["C", 0.1667, 0.8333, 0.426], ["C", 0.0, 0.0, 0.426], ["C", 0.1667, 0.3333, 0.426], ["C", 0.3333, 0.6667, 0.426], ["C", 0.3333, 0.1667, 0.426], ["C", 0.5, 0.5, 0.426], ["C", 0.6667, 0.8333, 0.426], ["C", 0.5, 1.0, 0.426], ["C", 0.6667, 0.3333, 0.426], ["C", 0.8333, 0.6667, 0.426], ["C", 0.8333, 0.1667, 0.426], ["Si", 1.0, 0.5, 0.3841], ["Si", 0.1667, 0.8333, 0.3841], ["Si", 0.0, 0.0, 0.3841], ["Si", 0.1667, 0.3333, 0.3841], ["Si", 0.3333, 0.6667, 0.3841], ["Si", 0.3333, 0.1667, 0.3841], ["Si", 0.5, 0.5, 0.3841], ["Si", 0.6667, 0.8333, 0.3841], ["Si", 0.5, 1.0, 0.3841], ["Si", 0.6667, 0.3333, 0.3841], ["Si", 0.8333, 0.6667, 0.3841], ["Si", 0.8333, 0.1667, 0.3841], ["C", 0.1667, 0.6667, 0.3701], ["C", 0.3333, 0.0, 0.3701], ["C", 0.1667, 0.1667, 0.3701], ["C", 0.3333, 0.5, 0.3701], ["C", 0.5, 0.8333, 0.3701], ["C", 0.5, 0.3333, 0.3701], ["C", 0.6667, 0.6667, 0.3701], ["C", 0.8333, 0.0, 0.3701], ["C", 0.6667, 0.1667, 0.3701], ["C", 0.8333, 0.5, 0.3701], ["C", 0.0, 0.8333, 0.3701], ["C", 0.0, 0.3333, 0.3701], ["H", 0.1667, 0.6667, 0.3464], ["H", 0.3333, 0.0, 0.3464], ["H", 0.1667, 0.1667, 0.3464], ["H", 0.3333, 0.5, 0.3464], ["H", 0.5, 0.8333, 0.3464], ["H", 0.5, 0.3333, 0.3464], ["H", 0.6667, 0.6667, 0.3464], ["H", 0.8333, 0.0, 0.3464], ["H", 0.6667, 0.1667, 0.3464], ["H", 0.8333, 0.5, 0.3464], ["H", 0.0, 0.8333, 0.3464], ["H", 0.0, 0.3333, 0.3464], ["Si", 0.9988, 0.4994, 0.01], ["Si", 0.158, 0.8304, 0.0005], ["Si", 0.9993, 0.0024, 0.9992], ["Si", 0.1697, 0.3421, 0.9988], ["Si", 0.3299, 0.6718, 0.0005], ["Si", 0.3364, 0.1707, 0.997], ["Si", 0.4989, 0.5013, 0.9998], ["Si", 0.6543, 0.8278, 0.0016], ["Si", 0.5047, 0.0046, 0.9995], ["Si", 0.6685, 0.3343, 0.9993], ["Si", 0.8288, 0.6729, 0.9995], ["Si", 0.8288, 0.1634, 0.9993], ["C", 0.1635, 0.6676, 0.0157], ["C", 0.3312, 0.9991, 0.0123], ["C", 0.167, 0.1711, 0.0125], ["C", 0.3337, 0.5051, 0.0139], ["C", 0.4951, 0.8361, 0.0153], ["C", 0.5022, 0.3355, 0.0133], ["C", 0.6635, 0.6663, 0.0147], ["C", 0.8292, 0.9978, 0.0132], ["C", 0.6685, 0.1703, 0.0143], ["C", 0.8329, 0.5043, 0.0136], ["C", 0.9964, 0.836, 0.0142], ["C", 0.9974, 0.3309, 0.0138], ["Si", 0.1672, 0.6676, 0.0573], ["Si", 0.3329, 0.0002, 0.0547], ["Si", 0.1675, 0.1675, 0.0547], ["Si", 0.3342, 0.5008, 0.0554], ["Si", 0.4991, 0.8337, 0.0561], ["Si", 0.4998, 0.3329, 0.0551], ["Si", 0.6662, 0.6667, 0.0559], ["Si", 0.8322, 0.9992, 0.0553], ["Si", 0.6663, 0.1666, 0.0556], ["Si", 0.8325, 0.5009, 0.0567], ["Si", 0.9992, 0.8346, 0.0556], ["Si", 0.9995, 0.3316, 0.0566], ["C", 0.1667, 0.5, 0.0696], ["C", 0.3333, 0.8333, 0.0696], ["C", 0.1667, 1.0, 0.0696], ["C", 0.3333, 0.3333, 0.0696], ["C", 0.5, 0.6667, 0.0696], ["C", 0.5, 0.1667, 0.0696], ["C", 0.6667, 0.5, 0.0696], ["C", 0.8333, 0.8333, 0.0696], ["C", 0.6667, 1.0, 0.0696], ["C", 0.8333, 0.3333, 0.0696], ["C", 0.0, 0.6667, 0.0696], ["C", 0.0, 0.1667, 0.0696], ["Si", 0.1667, 0.5, 0.1116], ["Si", 0.3333, 0.8333, 0.1116], ["Si", 0.1667, 1.0, 0.1116], ["Si", 0.3333, 0.3333, 0.1116], ["Si", 0.5, 0.6667, 0.1116], ["Si", 0.5, 0.1667, 0.1116], ["Si", 0.6667, 0.5, 0.1116], ["Si", 0.8333, 0.8333, 0.1116], ["Si", 0.6667, 1.0, 0.1116], ["Si", 0.8333, 0.3333, 0.1116], ["Si", 0.0, 0.6667, 0.1116], ["Si", 0.0, 0.1667, 0.1116], ["C", 0.1667, 0.6667, 0.1256], ["C", 0.3333, 0.0, 0.1256], ["C", 0.1667, 0.1667, 0.1256], ["C", 0.3333, 0.5, 0.1256], ["C", 0.5, 0.8333, 0.1256], ["C", 0.5, 0.3333, 0.1256], ["C", 0.6667, 0.6667, 0.1256], ["C", 0.8333, 0.0, 0.1256], ["C", 0.6667, 0.1667, 0.1256], ["C", 0.8333, 0.5, 0.1256], ["C", 0.0, 0.8333, 0.1256], ["C", 0.0, 0.3333, 0.1256], ["Si", 0.1667, 0.6667, 0.1674], ["Si", 0.3333, 0.0, 0.1674], ["Si", 0.1667, 0.1667, 0.1674], ["Si", 0.3333, 0.5, 0.1674], ["Si", 0.5, 0.8333, 0.1674], ["Si", 0.5, 0.3333, 0.1674], ["Si", 0.6667, 0.6667, 0.1674], ["Si", 0.8333, 0.0, 0.1674], ["Si", 0.6667, 0.1667, 0.1674], ["Si", 0.8333, 0.5, 0.1674], ["Si", 0.0, 0.8333, 0.1674], ["Si", 0.0, 0.3333, 0.1674], ["C", 1.0, 0.5, 0.1812], ["C", 0.1667, 0.8333, 0.1812], ["C", 0.0, 0.0, 0.1812], ["C", 0.1667, 0.3333, 0.1812], ["C", 0.3333, 0.6667, 0.1812], ["C", 0.3333, 0.1667, 0.1812], ["C", 0.5, 0.5, 0.1812], ["C", 0.6667, 0.8333, 0.1812], ["C", 0.5, 1.0, 0.1812], ["C", 0.6667, 0.3333, 0.1812], ["C", 0.8333, 0.6667, 0.1812], ["C", 0.8333, 0.1667, 0.1812], ["Si", 1.0, 0.5, 0.2232], ["Si", 0.1667, 0.8333, 0.2232], ["Si", 0.0, 0.0, 0.2232], ["Si", 0.1667, 0.3333, 0.2232], ["Si", 0.3333, 0.6667, 0.2232], ["Si", 0.3333, 0.1667, 0.2232], ["Si", 0.5, 0.5, 0.2232], ["Si", 0.6667, 0.8333, 0.2232], ["Si", 0.5, 1.0, 0.2232], ["Si", 0.6667, 0.3333, 0.2232], ["Si", 0.8333, 0.6667, 0.2232], ["Si", 0.8333, 0.1667, 0.2232], ["C", 0.1667, 0.6667, 0.2371], ["C", 0.3333, 0.0, 0.2371], ["C", 0.1667, 0.1667, 0.2371], ["C", 0.3333, 0.5, 0.2371], ["C", 0.5, 0.8333, 0.2371], ["C", 0.5, 0.3333, 0.2371], ["C", 0.6667, 0.6667, 0.2371], ["C", 0.8333, 0.0, 0.2371], ["C", 0.6667, 0.1667, 0.2371], ["C", 0.8333, 0.5, 0.2371], ["C", 0.0, 0.8333, 0.2371], ["C", 0.0, 0.3333, 0.2371], ["H", 0.1667, 0.6667, 0.2609], ["H", 0.3333, 0.0, 0.2609], ["H", 0.1667, 0.1667, 0.2609], ["H", 0.3333, 0.5, 0.2609], ["H", 0.5, 0.8333, 0.2609], ["H", 0.5, 0.3333, 0.2609], ["H", 0.6667, 0.6667, 0.2609], ["H", 0.8333, 0.0, 0.2609], ["H", 0.6667, 0.1667, 0.2609], ["H", 0.8333, 0.5, 0.2609], ["H", 0.0, 0.8333, 0.2609], ["H", 0.0, 0.3333, 0.2609], ["Sm", 0.7832, 0.2621, 0.7353], ["O", 0.8897, 0.9615, 0.7954], ["O", 0.3004, 0.1409, 0.6411], ["O", 0.1769, 0.8174, 0.6406], ["Ti", 0.7948, 0.4355, 0.8735], ["N", 0.7376, 0.2741, 0.8493], ["O", 0.5087, 0.4658, 0.6441], ["Sm", 0.9695, 0.6632, 0.743], ["O", 0.0823, 0.4273, 0.86], ["O", 0.8331, 0.1622, 0.6444], ["O", 0.7708, 0.5538, 0.7862], ["O", 0.5394, 0.1619, 0.9136], ["Sm", 0.6139, 0.6651, 0.8659], ["O", 0.2462, 0.3139, 0.708], ["Sm", 0.8961, 0.2145, 0.876], ["O", 0.7558, 0.4585, 0.7213], ["Sm", 0.6715, 0.0387, 0.8078], ["O", 0.0255, 0.7141, 0.9012], ["O", 0.6205, 0.8059, 0.9664], ["O", 0.0065, 0.7147, 0.6946], ["Sm", 0.4222, 0.621, 0.9329], ["O", 0.1337, 0.8002, 0.9651], ["O", 0.0656, 0.1874, 0.7598], ["Sm", 0.1683, 0.6684, 0.8674], ["O", 0.6411, 0.7215, 0.9111], ["O", 0.8397, 0.8123, 0.8519], ["Sm", 0.5205, 0.0178, 0.8745], ["N", 0.8438, 0.371, 0.9096], ["O", 0.7242, 0.248, 0.7835], ["Sm", 0.2558, 0.3587, 0.8631], ["O", 0.8277, 0.157, 0.963], ["Sm", 0.1693, 0.436, 0.743], ["O", 0.5742, 0.8635, 0.8415], ["Sm", 0.9189, 0.758, 0.8138], ["O", 0.4188, 0.5516, 0.7666], ["O", 0.6656, 0.2125, 0.6917], ["Sm", 0.84, 0.4459, 0.6741], ["O", 0.9955, 0.4743, 0.7605], ["Sm", 0.4003, 0.663, 0.8138], ["O", 0.99, 0.3697, 0.7029], ["Sm", 0.502, 0.769, 0.7373], ["O", 0.3506, 0.8257, 0.898], ["Sm", 0.3779, 0.5095, 0.6743], ["Ti", 0.3418, 0.3676, 0.7948], ["Sm", 0.8777, 0.9637, 0.745], ["O", 0.3659, 0.6029, 0.8635], ["O", 0.1405, 0.8675, 0.839], ["Sm", 0.1798, 0.66, 0.6729], ["O", 0.3108, 0.6836, 0.9653], ["O", 0.1999, 0.6745, 0.8145], ["Sm", 0.7862, 0.7599, 0.682], ["O", 0.9203, 0.5701, 0.8436], ["O", 0.5683, 0.6245, 0.7058], ["Sm", 0.9721, 0.4296, 0.8119], ["O", 0.1681, 0.3614, 0.9634], ["O", 0.8039, 0.7368, 0.7378], ["O", 0.0544, 0.1425, 0.8879], ["O", 0.6831, 0.8362, 0.6461], ["Sm", 0.0575, 0.9231, 0.8787], ["Sm", 0.0224, 0.1999, 0.6769], ["Sm", 0.326, 0.9584, 0.937], ["O", 0.479, 0.0762, 0.8237], ["O", 0.3514, 0.3994, 0.9085], ["O", 0.4289, 0.2845, 0.7696], ["O", 0.1776, 0.397, 0.7983], ["O", 0.4732, 0.8589, 0.7807], ["O", 0.4872, 0.0323, 0.6426], ["Sm", 0.6347, 0.0014, 0.6712], ["O", 0.4979, 0.5026, 0.9638], ["Sm", 0.6117, 0.5132, 0.7478], ["Sm", 0.6048, 0.3231, 0.8147], ["N", 0.4593, 0.4579, 0.8237], ["O", 0.1786, 0.3384, 0.6437], ["Sm", 0.1427, 0.9528, 0.6712], ["N", 0.3484, 0.1766, 0.9598], ["Ti", 0.7078, 0.1872, 0.9328], ["O", 0.2043, 0.1783, 0.8176], ["O", 0.3312, 0.0634, 0.7026], ["Sm", 0.5345, 0.3623, 0.929], ["Sm", 0.7873, 0.9263, 0.9355], ["O", 0.9166, 0.1902, 0.8229], ["O", 0.8331, 0.6503, 0.6451], ["Sm", 0.4879, 0.2367, 0.6702], ["Sm", 0.2866, 0.9087, 0.8001], ["O", 0.6967, 0.3486, 0.9633], ["O", 0.015, 0.4982, 0.6418], ["N", 0.7148, 0.0566, 0.9067], ["O", 0.6384, 0.4609, 0.8784], ["O", 0.996, 0.0024, 0.9627], ["O", 0.2531, 0.0626, 0.903], ["O", 0.2924, 0.6436, 0.7148], ["O", 0.1186, 0.8945, 0.7659], ["Sm", 0.1735, 0.1928, 0.9344], ["Sm", 0.9539, 0.5898, 0.9416], ["O", 0.5298, 0.0223, 0.9639], ["O", 0.0149, 0.0078, 0.7048], ["O", 0.823, 0.6673, 0.9635], ["O", 0.6766, 0.3375, 0.64], ["Ti", 0.0367, 0.1517, 0.8014], ["Sm", 0.2379, 0.1255, 0.7381], ["N", 0.3591, 0.6751, 0.6467], ["O", 0.9926, 0.0006, 0.6442], ["N", 0.704, 0.9871, 0.7211]]}, "definitions": "The barrier for holes is the channel's valence edge less the insulator's, and that for electrons is the insulator's conduction edge less the channel's. By our own rule, the glass's valence edge passes over one filled level for every 20 anions, which in oxides usually puts it 0.2 to 0.7 eV under the highest, and with nitrogen can put it further. Its conduction edge passes over up to as many empty levels that are spread over fewer than ten atoms.", "notes_on_the_results": {"caveats": ["Half or more of this design's stacks partly crystallised, so its mean barriers aren't those of a wholly amorphous insulator."]}, "run_times": ["r²SCAN and HSE06 on the channel's crystal in our DFT code (8 atoms): 8 s on 16 vCPUs (Intel Xeon).", "melt, quench and vibrations of the glass with PET-MAD, 6 runs (99 atoms): 1,243 to 2,421 s each on 4 vCPUs (AMD EPYC, Intel Xeon).", "r²SCAN relaxation of the glass in our DFT code, 6 runs (99 atoms): 247 to 1,039 s each on 16 vCPUs (AMD EPYC, Intel Xeon).", "levels of the glass in our DFT code, once with HSE06 and twice with dielectric-dependent PBE0, 6 runs (99 atoms): 395 to 1,073 s each on 16 vCPUs (Intel Xeon).", "melt and quench of the insulator on the channel with PET-MAD, 10 runs (271 atoms): 730 to 1,606 s each on 16 vCPUs (AMD EPYC, Intel Xeon).", "r²SCAN relaxation of the stack in our DFT code, 10 runs (367 atoms): 254 to 468 s each on 16 vCPUs (AMD EPYC, Intel Xeon)."]}